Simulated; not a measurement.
{"formula": "Cu3Si", "space_group": "Pm-3m", "property": "orbital make-up of the electronic states", "method": {"name": "r²SCAN, with Löwdin's projections of the states", "program": "our DFT code", "known_error": "In our tests on 61 crystals, our DFT code and VASP agreed within 0.05 eV on a centre and 1 point on a share nine times in ten, but another choice of orbitals often changes a share by 10 to 60% of itself, and typically moves a centre by 0.1 eV, or by 0.3 for an early metal's d and 0.7 for a metal's p."}, "notes": ["Our DFT code projects the states on free atoms' orbitals, made orthogonal by Löwdin's method, and our own script averages over energy, so counts and shares are approximate.", "A shell's centre is the mean energy of the middle 80% of its filled states, over all its element's atoms, and its marks are the means around their 10% and 90% points. Its count includes its share of the bonds, so a formally empty shell has one too.", "Energies are from the Fermi level, and states are counted down to −12 eV, or −17 for Si 3p. A shell may have gaps between its marks, so its centre is a mean and needn't be a level. Weight in a distant band can pull a mark far out, and the centre too.", "Densities of states are of both spins, and are converged to about 5%, except beside narrow peaks and in dips. Those at the Fermi level are averaged over about 0.1 eV, so beside a steep edge they take in its tail.", "The rest of the states lies in shells that aren't named, such as most elements' outer s, or in no orbital, as between the atoms. Most metals' empty p shells aren't projected on, so their neighbours' counts and shares take in part of that weight."], "caution": "The crystal's structure or ground state is in some doubt; see the notes after the results.", "values": {"filled_shells": {"Cu 3d": {"electrons_per_atom": 9.7, "centre_eV": -3.72, "lower_mark_eV": -5.3, "upper_mark_eV": -2.4}, "Si 3p": {"electrons_per_atom": 3.4, "centre_eV": -4.5, "lower_mark_eV": -7.8, "upper_mark_eV": -0.7}}, "states_at_the_fermi_level_per_eV_per_atom": 0.27, "mean_states_per_eV_per_atom_in_ranges_from_the_fermi_level": {"−1.5 to 0 eV": 0.39, "−0.3 to 0 eV": 0.28, "0 to 0.3 eV": 0.26, "0 to 1.5 eV": 0.24}, "shares_at_the_fermi_level_percent": {"Si 3p": 41, "Cu 3d": 28, "the rest": 31}, "states_at_the_fermi_level_per_eV_per_atom_of_its_element": {"Cu 3d": 0.099, "Si 3p": 0.44}}, "structure": {"cell": {"a": 3.596}, "sites": [["Cu", "3c", 0, 0.5, 0.5], ["Si", "1a", 0, 0, 0]], "relaxed_in": "r²SCAN", "starting_structure": "a calculated one from the Alexandria database"}, "ground_state": {"method": "r²SCAN", "program": "our DFT code", "energy_above_hull_meV_per_atom": 36, "magnetic_order": "none"}, "notes_on_the_results": {"notes": ["Within 1.5 eV of the Fermi level the density of states, per eV and atom and averaged over about 0.1 eV, is highest (0.62) at −1.45 eV. It stays above half of that from −1.68 to −0.48 eV. Within 1.5 eV of the Fermi level it is lowest (0.20) at the upper end of that range.", "The remaining notes are on the crystal's structure and ground state.", "Another structure of this formula, one built by analogy in space group Pmmn, lies 24 meV per atom below the crystal."]}, "run_times": {"this_property": ["Our DFT code, r²SCAN single point with density of states (4 atoms, 10×10×10 k-mesh, 18×18×18 k-mesh for the density of states): 6 s on 4 vCPUs (AMD EPYC)."]}}